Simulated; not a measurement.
{"formula": "MgSn3Se4", "space_group": "R-3m", "property": "electric field gradients and quadrupole couplings", "method": {"name": "r²SCAN+rVV10", "program": "dft", "known_error": "These runs use's own PAW data, which differ from the ground state's."}, "notes": ["The gradients are for atoms at rest. Vzz is the tensor's principal value of largest size. A coupling is the size of eQVzz/h, for the isotope's tabulated quadrupole moment Q (Stone, IAEA, INDC(NDS)-0833, 2021). A site's number counts its element's sites in the structure's order.", "Spin–orbit coupling is left out, which can move the gradients at and beside Sn. In our tests it moved some heavy elements' by next to nothing, and Bi's in Bi₂Se₃ by over half."], "caution": "The crystal's structure or ground state is in some doubt; see the notes after the results.", "values": {"sites": {"Mg": {"Vzz_1e21_V_per_m2": 0.36, "asymmetry": 0.0, "Vzz_axis": "along c", "isotope": "25Mg", "quadrupole_coupling_size_MHz": 1.71, "highest_NQR_line_MHz": 0.514}, "Sn1": {"Vzz_1e21_V_per_m2": -0.27, "asymmetry": 0.0}, "Sn2": {"Vzz_1e21_V_per_m2": -0.11, "asymmetry": 0.0}, "Se1": {"Vzz_1e21_V_per_m2": 2.55, "asymmetry": 0.0}, "Se2": {"Vzz_1e21_V_per_m2": 0.53, "asymmetry": 0.0}}}, "structure": {"cell": {"a": 4.149, "c": 40.916}, "sites": [["Mg", "3a", 0, 0, 0], ["Sn", "3b", 0, 0, 0.5], ["Sn", "6c", 0, 0, 0.2528], ["Se", "6c", 0, 0, 0.1234], ["Se", "6c", 0, 0, 0.369]], "relaxed_in": "r²SCAN+rVV10", "starting_structure": "a calculated one from the Alexandria database"}, "ground_state": {"method": "r²SCAN+rVV10", "program": "dft", "energy_above_hull_meV_per_atom": 73, "magnetic_order": "none"}, "notes_on_the_results": {"notes": ["At Sn1, Sn2, Se1 and Se2, a coarser mesh of k-points may change the gradient by up to a quarter, or by 0.04 × 10²¹ V/m² where it is small.", "The remaining notes are on the crystal's structure and ground state.", "The ground state's bands, in r²SCAN+rVV10, touch or overlap only slightly, and that functional can close a real gap."]}, "run_times": {"this_property": ["r²SCAN+rVV10 single point with electric field gradients (8 atoms, 2,000 k-points): 82 s on 4 vCPUs (Intel Xeon).", "r²SCAN+rVV10 single point with electric field gradients on a coarser k-mesh as a check (8 atoms, 1,024 k-points): 62 s on 4 vCPUs (Intel Xeon).", "Together these used 9.6 vCPU-minutes."]}}